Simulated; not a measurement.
{"formula": "BaIn2Te4", "space_group": "Cccm", "property": "Bader charges", "method": {"name": "r²SCAN+rVV10, with Bader's analysis of the density", "program": "our DFT code", "known_error": "In our tests on over 100 crystals, our DFT code's and VASP's mean charges of an element differed by 0.01 e in the median, and by about 0.3 e at most, in perchlorates, where our DFT code's match a calculation with all the electrons."}, "notes": ["A Bader charge is not an oxidation state: in a salt it's usually smaller, and in an alloy it also counts how the atoms share the space.", "Our own script averages the atoms' charges, and gives any maximum of the density on a bond between two like atoms of a non-metal or metalloid to those atoms.", "The values leave out spin–orbit coupling.", "The remaining notes are on the crystal's structure and ground state.", "The gap in r²SCAN+rVV10 is typically 20 to 30% too narrow, by our tests.", "With spin–orbit coupling a gap in r²SCAN+rVV10 is usually too narrow, so it needn't be nearer the real one than the gap without."], "structure": {"cell": {"a": 7.177, "b": 12.089, "c": 12.185}, "sites": [["Ba", "4a", 0, 0, 0.25], ["In", "8l", 0.0017, 0.2611, 0], ["Te", "8k", 0.25, 0.25, 0.1787], ["Te", "8l", 0.2343, 0.9284, 0]], "relaxed_in": "r²SCAN+rVV10", "starting_structure": "a calculated one from the Materials Project"}, "values": {"mean_charges_e": {"Ba": 1.45, "In": 0.83, "Te": -0.78}, "mean_basin_volumes_Å3": {"Ba": 29.3, "In": 22.5, "Te": 45.9}}, "ground_state": {"method": "r²SCAN+rVV10", "program": "our DFT code", "energy_above_hull_meV_per_atom": 0, "magnetic_order": "none"}, "notes_on_the_results": {"notes": ["The basins leave out 2% of the cell, where the density is under 0.001 electrons per bohr³."]}, "run_times": {"this_property": ["Our DFT code, r²SCAN+rVV10 single point with Bader charges (14 atoms, 81 k-points): 51 s on 4 vCPUs (Intel Xeon)."]}}